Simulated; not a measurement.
{"material": "amorphous Hf₅₉La₄₁ oxynitride with 29% N", "nominal_atomic_percent": {"Hf": 22.98, "La": 15.97, "N": 17.71, "O": 43.35}, "how_its_cells_were_made": "The learned potential PET-MAD-S 1.6 cooled 6 melts of about 101 atoms (starting temperature 4400 to 4500 K) at 97 to 99 K/ps, with its pressure corrected to DFT's, to 45% of their starting temperature, and then to 300 K in a few ps. VASP, in r²SCAN+rVV10 without spin, then relaxed each glass's atoms and volume at 0 K. Springs kept the hot anions from pairing. So fast a quench leaves more disorder than a real glass has, and the composition may really crystallise or unmix.", "cell": "Number 3 of 6. One cell's values scatter about the glass's.", "atoms_in_the_cell": {"Hf": 23, "La": 16, "N": 18, "O": 43}, "structure": {"method": "A learned potential's quench, last relaxed in r²SCAN+rVV10 by our DFT code.", "cubic_cell_side_angstrom": 11.518, "positions_angstrom": {"Hf": [[8.07, 4.05, 1.43], [7.21, 2.34, 10.46], [9.32, 9.11, 10.29], [0.64, 7.32, 5.17], [10.84, 2.81, 10.9], [10.69, 5.82, 0.44], [5.48, 1.39, 2.57], [0.31, 10.88, 11.26], [6.44, 4.87, 4.59], [5.56, 5.18, 10.01], [1.52, 3.45, 4.73], [9.78, 1.08, 8.4], [1.8, 1.44, 8.29], [8.67, 5.6, 9.78], [4.4, 9.48, 1.34], [9.86, 9.89, 6.91], [3.06, 9.66, 9.63], [11.35, 2.45, 2.44], [1.58, 7.85, 1.78], [7.64, 3.16, 6.95], [4.7, 2.23, 5.68], [11.39, 0.91, 5.63], [4.14, 7.89, 3.93]], "La": [[9.85, 5.38, 4.15], [7.74, 11.13, 0.81], [10.5, 9.86, 2.89], [8.59, 1.56, 4.38], [6.54, 11.21, 8.03], [11.13, 4.2, 7.37], [7.81, 7.06, 7.06], [3.98, 4.57, 2.36], [2.27, 5.12, 10.22], [0.24, 7.55, 8.57], [2.32, 0.26, 2.82], [4.0, 1.45, 10.88], [2.91, 10.09, 6.32], [7.0, 9.66, 4.33], [3.52, 5.55, 6.58], [7.45, 7.41, 1.26]], "N": [[9.52, 1.93, 6.58], [2.09, 11.43, 9.82], [1.79, 2.73, 2.79], [7.63, 4.43, 11.05], [10.22, 3.68, 1.19], [9.47, 7.16, 10.99], [5.9, 4.15, 6.49], [6.96, 6.49, 9.23], [1.07, 2.33, 6.44], [9.9, 10.53, 0.26], [10.86, 3.18, 4.26], [4.51, 11.45, 1.36], [0.13, 7.68, 3.26], [1.03, 6.55, 0.35], [11.23, 11.43, 7.41], [10.84, 4.77, 10.13], [3.47, 3.71, 5.12], [5.64, 8.45, 2.56]], "O": [[4.06, 5.58, 8.83], [6.3, 0.57, 10.5], [7.45, 9.23, 11.12], [7.08, 0.2, 3.13], [8.87, 10.76, 8.7], [3.58, 1.13, 7.14], [4.37, 5.39, 0.07], [0.4, 1.39, 0.43], [11.49, 8.81, 6.37], [2.98, 6.72, 2.63], [4.85, 6.14, 4.56], [3.03, 9.32, 2.76], [4.57, 10.2, 8.55], [9.24, 1.76, 10.48], [9.13, 5.89, 1.95], [11.41, 2.18, 8.99], [1.42, 5.58, 8.04], [5.49, 3.15, 9.84], [7.71, 9.43, 6.62], [1.38, 11.21, 4.85], [11.46, 9.35, 9.98], [2.58, 7.81, 5.4], [3.32, 8.7, 11.37], [8.19, 3.82, 4.98], [7.67, 1.89, 8.55], [10.8, 0.67, 3.22], [5.85, 2.94, 3.85], [4.51, 2.63, 1.28], [6.6, 5.03, 2.41], [10.47, 6.36, 6.2], [0.98, 9.95, 1.35], [2.25, 8.66, 8.18], [2.45, 2.8, 9.57], [9.55, 10.73, 5.08], [6.64, 1.37, 6.13], [7.7, 6.48, 4.81], [8.39, 9.15, 2.5], [8.76, 4.65, 7.9], [7.34, 2.15, 1.2], [4.83, 9.3, 5.26], [1.11, 5.35, 5.18], [9.52, 8.23, 8.29], [4.24, 0.89, 4.13]]}}, "density": {"method": "The volume that VASP's r²SCAN+rVV10 gave after the learned potential's quench.", "known_error": "It was 4% from the measured density (root mean square) in 45 oxide glasses and dense films.", "g_per_cm3": 7.9}, "thermal_conductivity": {"method": "Calculated by the harmonic theory of Allen and Feldman, in r²SCAN+rVV10 without spin, by our plane-wave PAW DFT code. That relaxed the cell's atoms again at its volume, to 0.003 eV/Å, and found its force constants by perturbation theory, at 500 eV and Γ. They were interpolated to 4×4×4 wavevectors, with the long-ranged forces of the Born charges. A mode's diffusivity sums its couplings to the others by the heat flux, and we gave that sum's delta function a Gaussian's standard deviation of 0.91 meV, which is four spacings of the lower half of the modes. The modes have Bose–Einstein statistics, and the structure is frozen at every temperature. Anharmonicity, the long free paths of sound waves, any electrons' heat and a film's interfaces are left out.", "known_error": "It usually reads low, and it failed its check on films. For about 55 bulk oxide glasses at room temperature, it gave a median 0.8 of the measured value, and 0.65 to 1.1 for eight in ten. About a quarter of those were measured as diffusivities, which we multiplied by our own heat capacities. For 19 oxide and nitride films the median was 0.8 too, but that range was 0.5 to 1.6, and it predicted the changes between one laboratory's films no better than assuming none. In–Zn and In–Ga–Zn oxides read 0.45 to 0.75, and no oxide of Hf or Zr could be checked. Other temperatures are nearly unchecked, and the cold values can be much lower still, as Si₃N₄'s was at 100 K.", "cautions": ["Some of these results are doubtful; see the notes after them."], "at_300_k_w_per_m_k": 0.701, "along_x_y_and_z_at_300_k_w_per_m_k": [0.714, 0.679, 0.709], "by_temperature_w_per_m_k": {"100 K": 0.399, "150 K": 0.517, "200 K": 0.601, "250 K": 0.66, "300 K": 0.701, "400 K": 0.751, "500 K": 0.778, "600 K": 0.794}, "notes_on_the_results": {"cautions": ["In this cell, some interpolated modes away from Γ are imaginary, and are left out."]}}, "dielectric_response": {"method": "Perturbation theory in r²SCAN+rVV10 by our DFT code, on a shifted 2×2×2 mesh, with the ions' part from the harmonic modes at Γ. One soft mode can dominate that part in a cell.", "known_error": "These weren't themselves checked against measurements. In 356 oxide cells both constants were a median 2% above those of a method in VASP, whose static constant erred by about 25% against measured oxides. That one was 1.6 to 1.8 times too high for five of nine films with much La or Zr, and only 0.4 to 0.6 of the four highest measured constants, those of Nb₂O₅, SrTa₂O₆, LaLuO₃ and a bismuth borate.", "electronic_dielectric_constant": 4.99, "static_dielectric_constant": 27.2, "mean_born_charges_e": {"Hf": 4.41, "La": 4.23, "N": -3.1, "O": -2.64}}, "run_times": ["r²SCAN+rVV10 relaxation, perturbation theory with a field and Allen–Feldman sums in our DFT code (100 atoms): 980 s on 16 vCPUs (AMD EPYC)."]}